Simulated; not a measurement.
{"formula": "Sr10CuRu4O20", "space_group": "I4/m", "property": "band gap", "method": {"name": "HSE06, without phonons or spin–orbit coupling", "program": "dft", "known_error": "In our tests on 44 magnetic insulators of 3d metals, HSE06 missed the measured gap, mostly an edge of absorption, by 0.7 eV on average, and was usually too wide."}, "notes": ["Whether the gap is direct is left open, since the calculated cell is nearly 5 copies of a smaller one, whose bands it folds together.", "The remaining notes are on the crystal's structure and ground state.", "r²SCAN can choose the wrong magnetic order, or give one to a crystal that really has none."], "caution": "Some of these results are doubtful; see the notes after them.", "structure": {"cell": {"a": 8.726, "c": 12.615}, "sites": [["Sr", "4e", 0, 0, 0.3523], ["Sr", "16i", 0.0975, 0.2933, 0.1451], ["Cu", "2a", 0, 0, 0], ["Ru", "8h", 0.1998, 0.5993, 0], ["O", "4c", 0, 0.5, 0], ["O", "4e", 0, 0, 0.16], ["O", "8h", 0.1024, 0.7899, 0], ["O", "8h", 0.3005, 0.3987, 0], ["O", "16i", 0.0998, 0.297, 0.3387]], "relaxed_in": "r²SCAN", "starting_structure": "a calculated one from the Materials Project"}, "values": {"band_gap_eV": 0.97, "gap_type": null, "least_direct_gap_eV": null}, "ground_state": {"method": "r²SCAN", "program": "dft", "energy_above_hull_meV_per_atom": 0, "band_gap_eV": 0.37, "magnetic_order": "ferrimagnetic", "kind_of_order_is_decided_in_this_method": false}, "notes_on_the_results": {"notes": ["HSE06 can hold up moments and open a false gap in a compound of a 4d or 5d metal that is really a metal, as many ruthenates and molybdates are.", "The remaining notes are on the crystal's structure and ground state.", "The magnetic order is undecided, since the runs disagree on how the lowest states rank.", "In its magnetic order, a distortion strains the crystal by up to 0.3% and shifts atoms by up to 0.02 Å, which is averaged out in the structure that is given.", "The ground state leaves out spin–orbit coupling, which is strong on Ru, and can change or remove the moments, and with them the order and any gap."]}, "run_times": {"this_property": ["HSE06 single point with band energies, 2 runs (35 atoms, 16 k-points, bands at 6 k-points, spin-polarised): 2.3 to 5.2 min each on 16 vCPUs (Intel Xeon).", "PBEsol+U single point, 6 runs (35 atoms, 8 k-points, spin-polarised): 17 to 32 s each on 4 vCPUs (Intel Xeon), summing to 2.8 min.", "PBEsol+U search for the lowest filling of the orbitals (35 atoms, 8 k-points, spin-polarised, light settings): 3.3 min on 4 vCPUs (Intel Xeon).", "Together these used 2.4 vCPU-hours."]}}